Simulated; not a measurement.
{"series": "AlCl3* → AlCl2* + Cl* on Ir(111)", "what_changes": "the layer that covers the face", "about": "These values are gathered from the members' own records, and the series may have further members that aren't given here. A pair of members is compared in the methods that have both. The methods disagree on it if two put it in opposite orders, each by more than any stated margin, and it's otherwise too close to tell if one is within that margin. Signs are counted likewise. A percentage is null where the mean size is within the margin. Agreement between methods doesn't show that they're right.", "quantities": [{"quantity": "the top above the free molecule, in eV", "methods_and_checks": ["Plane-wave PAW DFT. rev-vdW-DF2 made the structures and vibrations, from starts that learned potentials proposed, and r²SCAN+rVV10, optB88-vdW and RPBE are single points on those structures. optB88-vdW is close kin to rev-vdW-DF2, so their agreement shows little. RPBE has no dispersion, so it binds large fragments too weakly, to the slab and to each other. A star marks what is adsorbed. Energies are electronic, with no zero-point energy unless they say so. PET-MAD ran with D3 dispersion. A covered cell keeps its whole layer, and no barrier to getting through that is counted. Against 15 barriers of small molecules on Ru, Rh, Ir and NiAl, derived from measurements (three are those of functionals that match molecular beams, one of them RPBE), the mean absolute error was 0.41 eV (46% of the mean size) in rev-vdW-DF2, 0.50 (55%) in r²SCAN+rVV10, 0.35 (39%) in optB88-vdW and 0.16 (18%) in RPBE. On average rev-vdW-DF2 put the 7 from the gas 0.56 eV (77%) too low, the 5 splittings on the surface 0.29 eV (31%) too low and the 3 recombinations 0.28 eV (22%) too high. In rev-vdW-DF2, 29 differences between them of over 0.2 eV (0.87 on average) were 58% off, and 86% had the right sign. So rev-vdW-DF2 missed our pass mark (0.2 eV and 25%, with differences under 50% off and 85% right in sign). RPBE met it. Trends between faces are barely tested. No measured case had a halogen, a precursor or a large ligand, or was on Mo or a silicide. That check is of clean faces. Among spectators only two values were checked, water's binding among O on Ru and CO's barrier to burning among O on Rh (with 0.44 of a layer, against the measured 0.5), and the mean absolute error was 0.18 eV (20% of the mean size) in rev-vdW-DF2, 0.33 (37%) in r²SCAN+rVV10, 0.18 (21%) in optB88-vdW and 0.27 (30%) in RPBE. These are too few for a pass."], "members": [{"member": "none", "rev-vdW-DF2": -1.75, "r²SCAN+rVV10": -2.15, "optB88-vdW": -1.69, "RPBE": -0.46}, {"member": "AlCl*, 5 in the cell, or 4.8 a nm²", "note": "Its own record lists doubts.", "rev-vdW-DF2": -1.76, "r²SCAN+rVV10": -2.02, "optB88-vdW": -1.85, "RPBE": -0.15}], "agreement": {"margin": 0.05, "all methods but RPBE": {"on_each_member's_sign": {"agree": 2, "disagree": 0}, "on_each_pair's_order": {"agree": 0, "disagree": 1}}, "all methods": {"on_each_member's_sign": {"agree": 2, "disagree": 0}, "on_each_pair's_order": {"agree": 0, "disagree": 1}}, "r²SCAN+rVV10 against rev-vdW-DF2": {"on_each_member's_sign": {"agree": 2, "disagree": 0}, "on_each_pair's_order": {"agree": 0, "disagree": 0, "too_close_to_tell": 1}, "mean_difference": -0.33, "mean_absolute_difference_as_percent_of_the_mean_size": 18.8, "mean_absolute_difference_in_changes_between_members_as_percent_of_their_mean_size": null}, "optB88-vdW against rev-vdW-DF2": {"on_each_member's_sign": {"agree": 2, "disagree": 0}, "on_each_pair's_order": {"agree": 0, "disagree": 0, "too_close_to_tell": 1}, "mean_difference": -0.015, "mean_absolute_difference_as_percent_of_the_mean_size": 4.3, "mean_absolute_difference_in_changes_between_members_as_percent_of_their_mean_size": null}, "RPBE against rev-vdW-DF2": {"on_each_member's_sign": {"agree": 2, "disagree": 0}, "on_each_pair's_order": {"agree": 0, "disagree": 0, "too_close_to_tell": 1}, "mean_difference": 1.45, "mean_absolute_difference_as_percent_of_the_mean_size": 82.6, "mean_absolute_difference_in_changes_between_members_as_percent_of_their_mean_size": null}}}]}